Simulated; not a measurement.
{"reaction": "TePh2 → TePh + Ph", "what": "Loss of Ph from diphenyltellurium as a radical, in the gas", "ligands": {"Ph": "phenyl"}, "about": "Each species is calculated as one uncharged molecule in vacuum, in its lowest form found, whatever its form in a real solid, liquid or vapour. Molecules are chosen to fill series, and some have never been made.", "series": ["Loss of Ph from MPh2 as a radical, in the gas", "Loss of X from TeX2 as a radical, in the gas", "Loss of Ph from TePhZ as a radical, in the gas"], "method": {"program": "The DFT code, in Gaussian basis sets, with all electrons and scalar relativity (X2C).", "structures": "Shapes, conformers and spins were searched with the learned potential OrbMol-v2. The lowest few of each spin were then relaxed in PBE0-D3(BJ), which also gave the harmonic vibrations. That used x2c-TZVPPall on C and H, and the energies' basis on other atoms.", "energies": "Single points on those structures, each with a search for lower electronic states, in x2c-TZVPPall (quadruple zeta from K on) with added diffuse functions, and with no counterpoise correction. Open shells are unrestricted, and so is a singlet where that lowers it. Each species has the spin that is lowest in ωB97M-V, which is the main method. ωB97M(2) is a double hybrid.", "CCSD(T)": "On restricted Hartree–Fock orbitals, in x2c-TZVPPall, plus MP2's change on going to x2c-QZVPPall with added diffuse functions. Hf to Hg instead have cc-pwCVTZ-PP and cc-pwCVQZ-PP, with core potentials. The valence is correlated, with any shells just under it, and the rest is frozen. It isn't extrapolated to a complete basis.", "thermal_terms": "An ideal gas at 1 bar, of rigid rotors with PBE0-D3(BJ)'s unscaled harmonic vibrations. The entropy of modes under about 100 cm⁻¹ is damped by Grimme's formula. Only one conformer counts, so entropies and free energies of floppy molecules are rough. All the methods share these terms, and the spin–orbit shift.", "charges_and_bond_orders": "Intrinsic charges and spin populations come from the DFT code's own form of intrinsic atomic orbitals, and bond orders are Wiberg–Mayer indices in similar orbitals.", "spin_orbit_coupling": "Its shift is that of self-consistent two-component PBE0, in a triple-zeta basis with spin–orbit core potentials on heavy atoms. A light degenerate radical has its first-order lowering instead, and a free F, Cl or Br atom has its hydride's shift plus that lowering (an atom's from the DFT code's built-in PBE atom)."}, "check_against_measurements": "This reaction counts as unchecked, as the check had too few cases like it. On 36 measured main-group bond enthalpies (nearly all to H, halogens or alkyls, and none of them to Ga or In), ωB97M-V is off by a mean of 10 kJ/mol (3.1%), and passes the marks that were set beforehand.", "check_of_the_search": "Of 139 random reactions that were searched again, with 2.5 times the effort and other random starts, 0 of 263 species and 2 of 32 saddles came out over 4 kJ/mol lower. The largest fall in a barrier was 41 kJ/mol (13%). The reaction enthalpies moved by a mean of 0.1 kJ/mol (0.04%). That leaves out 1 whose repeat hadn't ended.", "products_less_reactants": {"enthalpy_at_298_K_kJ_per_mol": {"ωB97M-V": 262.6, "PBE0-D3(BJ)": 260.3, "r²SCAN-D4": 243.0, "ωB97M(2)": 274.5, "CCSD(T)": 269.4}, "agreement": "The 5 values agree on its sign. They span 31 kJ/mol, or 12% of ωB97M-V's.", "its_parts_kJ_per_mol": {"ωB97M-V electronic energy": 287.1, "spin–orbit shift": -15.6, "PBE0-D3(BJ) zero-point energy": -8.1, "heating to 298 K": -0.7}, "PBE0-D3(BJ)_entropy_at_298_K_J_per_mol_K": 173, "ωB97M-V_Gibbs_energy_at_1_bar_kJ_per_mol": {"298 K": 211, "500 K": 173, "700 K": 136}, "D3(BJ)_dispersion's_part_of_PBE0's_value_kJ_per_mol": 18.0}, "the_broken_bond_in_PBE0-D3(BJ)": {"ligand": "Ph", "distances_Å": {"Te–C": 2.108}, "bond_order": 0.97, "relaxed_force_constant_N_per_m": 241, "ligand's_intrinsic_charge_e": -0.18, "ligand's_Bader_charge_e": -0.27, "electronic_energy_to_part_the_unrelaxed_fragments_kJ_per_mol": 293, "their_relaxation_afterwards_kJ_per_mol": {"the rest": -1, "the ligand": -8}}, "ceilings_on_the_rate": {"method": "A rough ceiling, as no path was searched: the equilibrium constant, times the rate at which the two products would rejoin if every collision of hard spheres 5 Å across did so, and at most kT/h. A barrier to rejoining, a change of spin or the need to line up makes the real rate lower, perhaps by powers of ten. It's the forward rate alone, in the high-pressure limit, so a small molecule at a reactor's pressure can be far slower, and a surface far faster. The rates aren't checked against measurements, and an error of 10 kJ/mol changes one 8-fold at 300 °C. The methods share their entropies, whose error can be tenfold too, and isn't in the spread.", "200 °C": {"log10_of_the_rate_per_s": {"ωB97M-V": -10.0, "PBE0-D3(BJ)": -9.7, "r²SCAN-D4": -7.8, "ωB97M(2)": -11.3, "CCSD(T)": -10.7}, "spread_across_methods_in_powers_of_ten": 3.5, "in_ωB97M-V": {"set_by": "the products' parting", "ΔH_kJ_per_mol": 261, "log10_of_the_prefactor_of_exp(−ΔH/RT)_per_s": 18.8}}, "300 °C": {"log10_of_the_rate_per_s": {"ωB97M-V": -4.9, "PBE0-D3(BJ)": -4.7, "r²SCAN-D4": -3.1, "ωB97M(2)": -6.0, "CCSD(T)": -5.5}, "spread_across_methods_in_powers_of_ten": 2.9, "in_ωB97M-V": {"set_by": "the products' parting", "ΔH_kJ_per_mol": 259, "log10_of_the_prefactor_of_exp(−ΔH/RT)_per_s": 18.7}}, "400 °C": {"log10_of_the_rate_per_s": {"ωB97M-V": -1.3, "PBE0-D3(BJ)": -1.1, "r²SCAN-D4": 0.2, "ωB97M(2)": -2.2, "CCSD(T)": -1.9}, "spread_across_methods_in_powers_of_ten": 2.4, "in_ωB97M-V": {"set_by": "the products' parting", "ΔH_kJ_per_mol": 258, "log10_of_the_prefactor_of_exp(−ΔH/RT)_per_s": 18.7}}}, "species": [{"species": "TePh2", "name": "diphenyltellurium", "formula": "C12H10Te", "spin": "singlet", "starts_relaxed": {"by the learned potential": 32, "by DFT, until clearly higher": 3}, "in_PBE0-D3(BJ)": {"bonds_to_the_centre": [{"ligand": "Ph", "count": 2, "distances_Å": {"Te–C": 2.107}, "bond_order": 0.97, "relaxed_force_constant_N_per_m": 242, "ligand's_intrinsic_charge_e": -0.17}], "angles_degrees": {"C–Te–C": [96]}, "centre's_charge_e": {"intrinsic": 0.35, "Bader": 0.54}, "dipole_moment_D": 1.38, "highest_filled_level_eV": -5.73, "orbital_gap_eV": 4.83, "zero_point_energy_kJ_per_mol": 475.8, "entropy_at_298_K_J_per_mol_K": 455, "strongest_harmonic_infrared_bands_[cm⁻¹,km/mol]": [[715, 63], [753, 69], [1515, 36], [1642, 37], [3204, 36]], "atoms_Å": "Te 0.000 0.000 0.000; C -2.243 -0.700 1.966; C -3.096 -1.534 2.670; C -3.028 -2.910 2.501; C -2.109 -3.449 1.614; C -1.267 -2.617 0.889; C -1.329 -1.240 1.066; H -2.292 0.372 2.112; H -3.811 -1.106 3.362; H -3.691 -3.560 3.059; H -2.054 -4.522 1.473; H -0.573 -3.043 0.175; C -2.702 1.045 -1.003; C -3.623 2.005 -1.391; C -3.284 3.351 -1.370; C -2.022 3.736 -0.946; C -1.102 2.781 -0.535; C -1.438 1.432 -0.567; H -2.968 -0.004 -1.035; H -4.608 1.698 -1.722; H -4.005 4.098 -1.680; H -1.752 4.785 -0.921; H -0.128 3.091 -0.177"}}, {"species": "TePh", "name": "phenyltellurium", "formula": "C6H5Te", "spin": "doublet", "⟨S²⟩_in_ωB97M-V": 0.759, "starts_relaxed": {"by the learned potential": 16, "by DFT, until clearly higher": 1}, "in_PBE0-D3(BJ)": {"bonds_to_the_centre": [{"ligand": "Ph", "count": 1, "distances_Å": {"Te–C": 2.082}, "bond_order": 1.07, "relaxed_force_constant_N_per_m": 257, "ligand's_intrinsic_charge_e": -0.11}], "centre's_charge_e": {"intrinsic": 0.11, "Bader": 0.22}, "centre's_intrinsic_spin_population": 0.91, "dipole_moment_D": 2.06, "highest_filled_level_eV": -5.96, "orbital_gap_eV": 2.22, "zero_point_energy_kJ_per_mol": 237.2, "entropy_at_298_K_J_per_mol_K": 341, "strongest_harmonic_infrared_bands_[cm⁻¹,km/mol]": [[708, 36], [759, 38], [1472, 15], [3211, 12], [3218, 14]], "atoms_Å": "Te 0.000 0.000 0.000; C 0.430 0.613 -2.945; C 0.156 1.183 -4.176; C -0.953 2.005 -4.331; C -1.789 2.256 -3.252; C -1.521 1.688 -2.018; C -0.407 0.859 -1.853; H 1.295 -0.027 -2.822; H 0.809 0.987 -5.017; H -1.166 2.450 -5.296; H -2.654 2.896 -3.372; H -2.172 1.882 -1.175"}}, {"species": "Ph", "name": "phenyl radical", "formula": "C6H5", "smiles": "[c]1ccccc1", "spin": "doublet", "⟨S²⟩_in_ωB97M-V": 0.759}], "run_times": ["search over shapes, conformers and spins, with the learned potential OrbMol-v2, 3 runs (11 to 23 atoms): 17 to 123 s each on 4 vCPUs (AMD EPYC).", "PBE0-D3(BJ) relaxations and vibrations, in the DFT code (23 atoms): 371 s on 16 vCPUs (AMD EPYC).", "single points in four functionals, with PBE0's charges and bond orders, in the DFT code (23 atoms): 160 s on 16 vCPUs (AMD EPYC).", "PBE0-D3(BJ) relaxations and vibrations, in the DFT code (12 atoms): 196 s on 8 vCPUs (AMD EPYC).", "single points in four functionals, with PBE0's charges and bond orders, in the DFT code (12 atoms): 178 s on 8 vCPUs (AMD EPYC).", "PBE0-D3(BJ) relaxations and vibrations, in the DFT code (11 atoms): 28 s on 4 vCPUs (AMD EPYC).", "single points in four functionals, with PBE0's charges and bond orders, in the DFT code (11 atoms): 41 s on 4 vCPUs (AMD EPYC).", "PBE0 single points without and with spin–orbit coupling, in the DFT code (23 atoms): 35 s on 8 vCPUs (Intel Xeon).", "CCSD(T) in a triple-zeta basis, and MP2 in a quadruple-zeta one, in the DFT code (23 atoms): 45 s on one H200.", "PBE0 single points without and with spin–orbit coupling, in the DFT code, 2 runs (11 to 12 atoms): 17 to 137 s each on 4 vCPUs (AMD EPYC).", "CCSD(T) in a triple-zeta basis, and MP2 in a quadruple-zeta one, in the DFT code, 2 runs (11 to 12 atoms): 76 to 1,370 s each on 16 vCPUs (AMD EPYC, Intel Xeon).", "PBE0-D3(BJ) single points of the two unrelaxed fragments, in the DFT code (12 atoms): 14 s on 8 vCPUs (Intel Xeon)."]}